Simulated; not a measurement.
{"formula": "VCo3", "space_group": "Pm-3m", "property": "core-level shift in X-ray photoemission", "of": {"line": "V 2p", "reference": "vanadium, in space group 229"}, "method": {"name": "r²SCAN without spin–orbit coupling, with a core electron lifted to the Fermi level on one atom in a supercell of 64 atoms, and the valence electrons relaxed (ΔSCF). Our own script subtracts the reference crystal's result", "program": "VASP 6.6.1", "known_error": "Our only tests on magnets were ten lines of Fe, Co, Ni, NiO, Co₃Sn₂S₂, CuBi₂O₄ and VN (to which r²SCAN gives moments), of which divalent Cu's lay 1.5 eV below the measured one, and the others from 0.7 below to 0.4 above, while in ionic oxides without moments most lines were about 1 eV too high."}, "notes": ["A positive shift is a higher binding energy than the reference's. The initial-state part is from the level's depth in the ground state, and the screening part is positive where the hole is screened less well than in the reference. Satellites, vibrations and surfaces are left out.", "The level's depth is from the crystal's own cell, and the screening part from two runs of the supercell with the same settings, with the hole and without. There the hole's atom is a species of its own, and the others may have softer PAW files.", "The reference was calculated at its measured structure.", "The remaining notes are on the crystal's structure and ground state.", "r²SCAN puts the magnetic metals Cr, Fe and Co too low in energy beside many of their compounds, so one that has been made can seem unstable, most of all where that element is among its competing phases.", "r²SCAN can give a metal moments that are too large, or that the real one lacks, and can choose the wrong order."], "caution": "The crystal's structure or ground state is in some doubt; see the notes after the results.", "structure": {"cell": {"a": 3.512}, "sites": [["V", "1a", 0, 0, 0], ["Co", "3c", 0, 0.5, 0.5]], "relaxed_in": "r²SCAN", "starting_structure": "a calculated one from the Open Quantum Materials Database"}, "values": {"binding_energy_from_the_fermi_level_eV": 512.8, "binding_energy_shift_eV": 0.7, "initial_state_part_eV": 0.99, "screening_part_eV": -0.28, "counted_from": "the Fermi level", "reference_counted_from": "the Fermi level"}, "ground_state": {"method": "r²SCAN", "program": "our DFT code", "energy_above_hull_meV_per_atom": 42, "magnetic_order": "ferrimagnetic"}, "notes_on_the_results": {"notes": ["The spins were started in the crystal's ferrimagnetic order. The reference, vanadium, is calculated with no moments allowed, so any shift includes what the moments themselves do. The calculated moment on V, if it is real, would split the line into a multiplet. That is left out, since the level is averaged over both spins, so a spectrum's tallest peak may lie elsewhere. The hole changes its atom's valence moment from 1.1 to 2.7 μB. A real line then has satellites, and this is the energy of its best screened part.", "The remaining notes are on the crystal's structure and ground state.", "Another structure of this formula, one from the Materials Project in space group P6_3/mmc, lies 7 meV per atom below the crystal."]}, "run_times": {"this_property": ["VASP, r²SCAN ground state with its core levels, 2 runs: 14 s (1 atom, 25×25×25 k-mesh) and 50 s (4 atoms, 5,324 k-points, spin-polarised) on 16 vCPUs (AMD EPYC).", "VASP, r²SCAN ΔSCF core-level binding energy from a ground state and a core-hole run, 2 runs (4×4×4 k-mesh): 2.9 min (27 atoms) and 2.3 h (64 atoms, spin-polarised) on 16 vCPUs (AMD EPYC).", "Together these used 38 vCPU-hours.", "Its runs, timed or not, include those on its reference."]}}